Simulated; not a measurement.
{"formula": "NiAsS", "space_group": "Pmn2_1", "property": "plasma frequency and Fermi velocity", "method": {"name": "r²SCAN", "program": "The DFT code and BoltzTraP2 26.3.1", "known_error": "In our tests on 28 metals, its plasma frequencies missed the measured ones by 13% in the median and were mostly too high, most of all in the magnets Fe and FeSn, at 1.7 and 2.6 times the measured."}, "notes": ["BoltzTraP2 interpolated the bands from 350 irreducible k-points. The sums over the Fermi surface are at 300 K, without spin–orbit coupling. The plasma frequency is Drude's, unscreened. All electrons are taken to have one mean free path λ, which isn't calculated. Correlations that make electrons heavier are left out.", "These are the figures of the magnetic order that is given, and can change much with that order.", "The remaining notes are on the crystal's structure and ground state.", "r²SCAN can give a metal moments that are too large, or that the real one lacks, and can choose the wrong order."], "structure": {"cell": {"a": 3.556, "b": 4.699, "c": 5.663}, "sites": [["Ni", "2a", 0, 0.2404, 0], ["As", "2a", 0, 0.4527, 0.3803], ["S", "2a", 0, 0.0577, 0.6228]], "relaxed_in": "r²SCAN", "starting_structure": "a calculated one from the Alexandria database"}, "values": {"plasma_frequency_eV": 3.22, "rms_fermi_velocity_1e5_m_per_s": 3.63, "resistivity_times_mean_free_path_1e-16_ohm_m2": 19.9, "lowest_plasma_frequency_eV": 2.66, "highest_plasma_frequency_eV": 3.47, "resistivity_times_mean_free_path_along_best_axis_1e-16_ohm_m2": 18.0, "resistivity_times_mean_free_path_along_worst_axis_1e-16_ohm_m2": 24.9, "spin_polarisation_of_current_percent": 29}, "ground_state": {"method": "r²SCAN", "program": "dft", "energy_above_hull_meV_per_atom": 0, "magnetic_order": "ferromagnetic"}, "notes_on_the_results": {"notes": ["The plasma frequency is 3.47 eV along a, 3.46 along c and 2.66 along b, with a root mean square of 3.22.", "The resistivity times λ is 18.0 × 10⁻¹⁶ Ω m² along a, 18.3 along c and 24.9 along b, with a harmonic mean of 19.9.", "The mean plasma frequency is 2.59 eV for the majority spin and 1.91 eV for the minority spin, which add in squares. In these sums the two spins have 0.16 and 0.31 states per eV and atom, with root-mean-square velocities of 5.01 and 2.66 × 10⁵ m/s. With one relaxation time, the current's spin polarisation is 29%, in favour of the majority spin."]}, "run_times": {"this_property": ["r²SCAN single point with band energies, 3 runs (6 atoms, 1,008 k-points, spin-polarised): from 24 s (bands at 140 k-points) to 34 s (bands at 320 k-points) on 16 vCPUs (AMD EPYC), summing to 88 s.", "BoltzTraP2, band interpolation and Boltzmann transport, 2 runs (6 atoms, 7 bands): 7 s (140 irreducible k-points) and 8 s (350 irreducible k-points) on 4 vCPUs (AMD EPYC).", "Together these used 24 vCPU-minutes."]}}